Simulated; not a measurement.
{"material": "amorphous SiO₂/largely crystalline HfO₂ with an oxide layer of 50% La and 50% Pm", "family": "dipole layers between amorphous silica and largely crystalline hafnia", "design": {"dopant": "La", "codopant": "Pm", "share": 50}, "added_cations_1e14_per_cm2": {"La": 3.63, "Pm": 3.63}, "method": "Learned potentials made this structure. NEP89 quenched the two films, and PET-MAD relaxed them, and then, with every mass set to 25 u, melted the middle of the stack at 5000 K, held it at 3200 K for 4.5 ps, cooled it to 1400 K in 9 ps and then to 100 K, and relaxed it. r²SCAN in our DFT code at 500 eV (PAW, Γ point, dipole correction) then relaxed it for up to 12 steps, towards 0.12 eV/Å. Atoms tagged 0 stayed where the potentials put them, and those tagged 2 moved as one body. The undoped stacks' and crystalline oxides' values were calculated beforehand in our DFT code, with the same PAW files. A threshold shift is the vacuum step of a blank, which is the same stack with a layer of HfO₂, less this stack's. The learned potential is poor for open 4f shells, so it melted La in place of Pm, and only the DFT relaxation tells the two apart. There Pm is trivalent, with its 4f electrons held in the core, so their levels are left out of the gap.", "check_against_measurements": "This method missed its check: for six elements, differences between mean shifts were 0.32 V off, where 0.25 was allowed and predicting no change gives 0.44. That supports a large change's direction, and not its size. The other quantities are unchecked. No measured shift was compared for Pm.", "limits": "There is no silicon channel, gate metal or fixed charge, and the layer was put at the interface by hand. The potentials have no explicit long-range electrostatics. PET-MAD's energies favour large dipoles more than r²SCAN's do, so it probably exaggerates differences between layers. The slab's free faces can set its gap. The melt's height is fixed by an assumed volume for each oxide, which the added thickness mostly repeats.", "note": "This is one small glass. Its step scatters from glass to glass by 0.6 to 1.2 V, depending on the layer, so only the mean of many is a prediction. A state's shares are as our DFT code divides it among the atoms, and another division would give other shares.", "caution": "Some of these results are doubtful; see the notes after them.", "zero_of_the_shifts": "The blank only adds HfO₂ to HfO₂, which should shift nothing, yet its vacuum step lies 0.26 ± 0.05 V from that of the stack with no layer, for an unknown cause. So the zero of these shifts is unsure by about that much, and those from the blank were mostly more negative than the measured ones.", "threshold_shift_of_all_cells_V": {"mean": -0.675, "standard_error": 0.064, "cells": 128, "mean_from_the_stack_with_no_layer": -0.411}, "r2SCAN": {"vacuum_step_hafnia_less_silica_eV": -0.694, "slab_gap_eV": 4.165, "highest_filled_state_shares": {"Si": 0.02, "O": 0.95, "Hf": 0.02, "Pm": 0.0, "La": 0.0}, "lowest_empty_state_shares": {"Si": 0.0, "O": 0.41, "Hf": 0.52, "Pm": 0.02, "La": 0.05}, "threshold_shift_V": -1.223, "largest_force_left_eV_per_angstrom": 0.106, "dopants": {"La": {"effective_coordination_number": 4.85, "oxygen_bond_angstrom": 2.423, "share_of_its_oxygens_on_Si": 0.26, "share_of_its_oxygens_on_Hf": 0.68}, "Pm": {"effective_coordination_number": 5.34, "oxygen_bond_angstrom": 2.384, "share_of_its_oxygens_on_Si": 0.52, "share_of_its_oxygens_on_Hf": 0.57}}, "Si_O_Si_bridges": 39, "oxygens_on_one_Si": 17, "O_O_bonds": 0}, "structure_from_the_learned_potentials": {"cell_angstrom": [10.5, 10.5, 29.0], "elements": "Si Si O O Si O Si O O O O O Si O O O Si O O O O Si O O Si O O O O O Si O O O O O O Si O O Si O O O Si O O O O O O Si O Si O O O Si O Si Si O Si Si Si Si Si O Si O Si O O O O Hf O Hf O O Hf O O Hf Hf Hf O Hf Hf O Hf O O O O O O O O Hf Hf O O O Hf Hf O Hf O O O O O Hf O O Hf Hf O O O Hf O O O O O Hf O O O Hf Hf O O O O Hf Hf Hf O O O O O O O O Pm O O O La La La Pm O Pm La O O O Pm O", "tags": "11101100101010010100111100111001100011101110011100100000011110100000011022212222111112112111122221212221221222112112221111211121112221221121212111111111111111111111", "positions_angstrom": [[9.668, 8.068, 13.586], [2.614, 3.302, 12.63], [9.026, 10.187, 10.023], [8.092, 8.083, 7.515], [0.242, 2.959, 8.819], [7.196, 8.787, 11.409], [3.524, 4.917, 7.54], [3.116, 3.634, 6.596], [3.622, 0.234, 10.761], [4.098, 6.416, 5.048], [7.864, 4.993, 11.194], [0.769, 2.7, 5.619], [3.701, 0.38, 12.393], [2.774, 8.664, 6.018], [2.64, 6.227, 7.181], [7.669, 1.841, 9.438], [5.498, 5.743, 5.68], [0.624, 4.457, 9.368], [1.29, 6.825, 5.092], [4.812, 10.078, 5.612], [4.585, 7.897, 11.642], [2.061, 4.722, 10.178], [0.362, 6.997, 13.684], [5.797, 6.255, 13.744], [6.309, 0.128, 5.806], [5.06, 5.32, 7.187], [5.182, 0.49, 13.09], [1.871, 5.954, 11.187], [3.304, 4.725, 9.118], [6.863, 2.955, 7.25], [2.055, 2.389, 6.575], [5.138, 1.569, 9.049], [3.114, 9.619, 13.274], [10.346, 6.828, 7.434], [1.585, 2.335, 8.134], [8.13, 5.674, 8.528], [6.075, 8.782, 14.462], [8.79, 1.278, 10.453], [3.371, 6.524, 15.567], [6.619, 6.899, 5.624], [6.804, 7.318, 14.447], [10.143, 2.099, 10.048], [8.945, 7.451, 9.958], [3.594, 10.123, 8.047], [2.75, 7.057, 5.787], [9.768, 8.74, 12.073], [6.248, 6.847, 9.969], [3.576, 1.148, 15.461], [6.418, 1.572, 5.047], [9.166, 7.465, 5.193], [8.349, 1.418, 11.976], [3.431, 10.082, 6.441], [10.021, 4.987, 5.682], [7.791, 7.989, 5.907], [2.642, 0.963, 6.077], [6.151, 4.342, 5.073], [6.517, 0.387, 7.392], [5.78, 8.262, 10.703], [9.559, 9.319, 14.584], [4.433, 0.111, 9.362], [3.938, 5.195, 16.281], [9.66, 3.036, 7.602], [7.551, 5.953, 10.012], [9.029, 7.041, 8.354], [10.364, 6.546, 5.823], [6.956, 3.012, 5.616], [6.589, 1.735, 8.277], [8.534, 3.008, 5.22], [9.867, 3.431, 6.028], [3.152, 5.386, 17.772], [8.724, 8.881, 10.892], [7.341, 9.453, 5.354], [5.938, 7.27, 23.947], [8.331, 9.019, 21.939], [3.131, 0.269, 23.894], [4.295, 9.925, 14.967], [5.61, 2.02, 22.136], [9.748, 0.266, 22.425], [5.938, 0.27, 23.947], [3.081, 9.021, 21.937], [2.876, 7.711, 17.381], [8.651, 1.201, 15.825], [1.641, 0.516, 19.844], [7.528, 0.689, 17.46], [1.886, 3.221, 17.247], [7.082, 9.019, 23.524], [6.815, 10.268, 19.206], [10.476, 1.878, 19.48], [4.496, 7.27, 22.42], [5.506, 4.933, 16.44], [5.2, 8.95, 19.423], [1.647, 3.286, 19.303], [8.972, 9.693, 17.798], [5.61, 5.519, 22.135], [3.08, 2.021, 21.938], [0.689, 0.266, 23.95], [3.08, 5.523, 21.938], [0.971, 8.472, 17.954], [8.379, 3.771, 23.899], [1.489, 8.862, 19.902], [1.834, 5.517, 23.525], [5.938, 3.771, 23.948], [0.359, 9.018, 22.137], [8.564, 4.281, 14.034], [7.083, 5.519, 23.525], [1.834, 2.018, 23.525], [7.073, 7.724, 19.212], [7.083, 2.019, 23.525], [0.688, 3.768, 23.953], [3.129, 3.77, 23.893], [9.99, 7.698, 20.188], [4.267, 3.6, 20.36], [8.33, 2.021, 21.94], [6.625, 6.367, 17.731], [7.298, 6.938, 15.941], [3.13, 7.27, 23.896], [9.746, 7.267, 22.425], [4.497, 3.771, 22.421], [4.509, 0.303, 20.314], [8.187, 5.093, 18.144], [9.681, 3.652, 20.296], [3.795, 5.52, 19.786], [0.358, 5.518, 22.138], [6.341, 2.645, 14.746], [6.482, 2.488, 17.644], [4.586, 7.287, 20.394], [0.358, 2.018, 22.14], [8.502, 9.082, 19.649], [4.935, 7.769, 17.684], [5.653, 5.242, 19.095], [0.69, 7.268, 23.95], [1.835, 9.016, 23.524], [9.746, 3.767, 22.426], [3.673, 2.248, 17.934], [8.38, 7.27, 23.9], [8.38, 0.268, 23.898], [9.686, 0.158, 20.327], [3.264, 1.793, 19.815], [4.498, 0.271, 22.422], [4.988, 2.334, 16.217], [5.609, 9.02, 22.134], [0.342, 4.466, 17.068], [8.33, 5.522, 21.94], [3.236, 9.119, 18.866], [1.34, 3.824, 13.484], [2.751, 9.071, 15.973], [8.216, 7.295, 13.553], [5.507, 9.403, 9.595], [3.212, 6.8, 13.016], [5.908, 0.331, 16.2], [2.897, 1.723, 12.799], [3.326, 3.767, 15.79], [8.639, 3.624, 16.156], [7.15, 3.474, 19.694], [10.151, 4.988, 12.607], [7.426, 0.421, 13.918], [3.895, 4.307, 12.842], [6.313, 4.143, 13.054], [0.338, 10.096, 16.326], [2.095, 6.836, 19.582], [0.697, 1.657, 17.439], [2.21, 3.365, 11.036], [10.458, 5.539, 19.142], [8.739, 2.027, 18.51]]}, "structure_after_r2SCAN": {"cell_angstrom": [10.5, 10.5, 29.0], "elements": "Si Si O O Si O Si O O O O O Si O O O Si O O O O Si O O Si O O O O O Si O O O O O O Si O O Si O O O Si O O O O O O Si O Si O O O Si O Si Si O Si Si Si Si Si O Si O Si O O O O Hf O Hf O O Hf O O Hf Hf Hf O Hf Hf O Hf O O O O O O O O Hf Hf O O O Hf Hf O Hf O O O O O Hf O O Hf Hf O O O Hf O O O O O Hf O O O Hf Hf O O O O Hf Hf Hf O O O O O O O O Pm O O O La La La Pm O Pm La O O O Pm O", "tags": "11101100101010010100111100111001100011101110011100100000011110100000011022212222111112112111122221212221221222112112221111211121112221221121212111111111111111111111", "positions_angstrom": [[10.009, 8.06, 13.396], [2.852, 3.299, 12.615], [9.033, 10.132, 9.878], [8.092, 8.083, 7.515], [0.242, 2.931, 8.821], [7.309, 8.777, 11.433], [3.524, 4.917, 7.54], [3.116, 3.634, 6.596], [3.633, 0.217, 10.771], [4.098, 6.416, 5.048], [7.953, 4.917, 11.174], [0.769, 2.7, 5.619], [3.803, 0.311, 12.407], [2.774, 8.664, 6.018], [2.64, 6.227, 7.181], [7.687, 1.83, 9.422], [5.498, 5.743, 5.68], [0.657, 4.392, 9.439], [1.29, 6.825, 5.092], [4.812, 10.078, 5.612], [4.685, 7.887, 11.772], [2.134, 4.628, 10.188], [0.771, 7.061, 13.498], [6.21, 6.14, 13.623], [6.309, 0.128, 5.806], [5.06, 5.32, 7.187], [5.331, 0.217, 13.007], [1.98, 5.872, 11.175], [3.34, 4.681, 9.104], [6.863, 2.955, 7.25], [2.055, 2.389, 6.575], [5.15, 1.546, 9.061], [3.142, 9.599, 13.284], [10.346, 6.828, 7.434], [1.585, 2.335, 8.134], [8.13, 5.674, 8.528], [6.547, 8.65, 14.351], [8.816, 1.198, 10.39], [3.659, 6.191, 15.322], [6.619, 6.899, 5.624], [7.229, 7.17, 14.319], [10.171, 2.025, 10.018], [8.988, 7.412, 9.957], [3.594, 10.123, 8.047], [2.75, 7.057, 5.787], [9.972, 8.776, 11.909], [6.311, 6.84, 10.044], [3.86, 0.824, 15.463], [6.418, 1.572, 5.047], [9.166, 7.465, 5.193], [8.422, 1.26, 11.924], [3.431, 10.082, 6.441], [10.021, 4.987, 5.682], [7.791, 7.989, 5.907], [2.642, 0.963, 6.077], [6.151, 4.342, 5.073], [6.517, 0.387, 7.392], [5.848, 8.255, 10.794], [9.822, 9.263, 14.424], [4.451, 0.076, 9.379], [4.271, 4.882, 16.023], [9.66, 3.036, 7.602], [7.595, 5.922, 10.039], [9.029, 7.041, 8.354], [10.364, 6.546, 5.823], [6.956, 3.012, 5.616], [6.589, 1.735, 8.277], [8.534, 3.008, 5.22], [9.867, 3.431, 6.028], [3.537, 5.074, 17.536], [8.807, 8.872, 10.838], [7.341, 9.453, 5.354], [6.302, 6.861, 23.748], [8.694, 8.61, 21.74], [3.494, -0.14, 23.695], [4.602, 9.674, 14.818], [5.973, 1.61, 21.936], [10.111, -0.144, 22.226], [6.301, -0.139, 23.748], [3.445, 8.611, 21.738], [3.226, 7.35, 17.215], [8.937, 1.002, 15.67], [2.019, 0.156, 19.635], [7.889, 0.378, 17.296], [2.261, 2.901, 17.088], [7.446, 8.61, 23.325], [7.181, 9.89, 19.01], [10.848, 1.515, 19.312], [4.86, 6.86, 22.221], [5.852, 4.647, 16.16], [5.563, 8.56, 19.259], [2.021, 2.962, 19.143], [9.343, 9.379, 17.588], [5.973, 5.11, 21.936], [3.444, 1.611, 21.738], [1.052, -0.143, 23.751], [3.444, 5.113, 21.739], [1.339, 8.158, 17.77], [8.742, 3.361, 23.7], [1.821, 8.492, 19.716], [2.198, 5.107, 23.326], [6.301, 3.361, 23.749], [0.722, 8.609, 21.938], [8.777, 4.144, 13.944], [7.447, 5.109, 23.326], [2.197, 1.608, 23.326], [7.409, 7.358, 19.045], [7.446, 1.609, 23.326], [1.052, 3.358, 23.754], [3.493, 3.36, 23.694], [10.326, 7.279, 19.968], [4.668, 3.216, 20.177], [8.694, 1.611, 21.741], [6.978, 6.055, 17.531], [7.721, 6.728, 15.802], [3.494, 6.86, 23.697], [10.11, 6.858, 22.226], [4.861, 3.361, 22.222], [4.875, -0.072, 20.114], [8.57, 4.816, 18.01], [10.064, 3.292, 20.117], [4.133, 5.121, 19.573], [0.722, 5.108, 21.939], [6.588, 2.362, 14.506], [6.879, 2.224, 17.458], [4.931, 6.87, 20.193], [0.721, 1.608, 21.941], [8.872, 8.711, 19.412], [5.301, 7.45, 17.481], [5.975, 4.881, 18.834], [1.054, 6.858, 23.751], [2.198, 8.607, 23.325], [10.11, 3.358, 22.227], [4.059, 1.996, 17.792], [8.743, 6.86, 23.7], [8.743, -0.141, 23.698], [10.096, -0.266, 20.125], [3.641, 1.424, 19.634], [4.861, -0.138, 22.223], [5.348, 2.052, 16.074], [5.972, 8.611, 21.935], [0.714, 4.157, 16.954], [8.694, 5.112, 21.741], [3.588, 8.705, 18.736], [1.589, 3.884, 13.453], [3.116, 8.693, 15.793], [8.649, 7.125, 13.396], [5.522, 9.369, 9.653], [3.261, 6.642, 12.963], [6.245, 0.102, 16.032], [3.185, 1.742, 12.866], [3.663, 3.439, 15.585], [9.015, 3.336, 16.045], [7.517, 3.193, 19.534], [10.304, 4.968, 12.578], [7.624, 0.282, 13.842], [4.132, 4.32, 12.748], [6.56, 4.068, 13.037], [0.771, 9.792, 16.125], [2.406, 6.415, 19.377], [1.05, 1.344, 17.275], [2.36, 3.279, 11.035], [10.831, 5.148, 19.008], [9.089, 1.664, 18.391]]}, "notes_on_the_results": {"known_limit": "Where our DFT code holds a lanthanide's 4f shell in the core, it uses pslibrary's PAW files with an added f projector. That projector was set by agreement with VASP, so a repeat in VASP isn't wholly independent. "}, "run_times": ["melt and quench of 2 cells with the learned potential PET-MAD, 64 runs (164 atoms): 2,078 to 4,706 s each on 4 vCPUs (AMD EPYC, Intel Xeon).", "r²SCAN relaxation in our DFT code, 128 runs (164 atoms): 149 to 1,070 s each on 16 vCPUs (AMD EPYC, Intel Xeon).", "HSE06 single point in our DFT code, 4 runs (164 atoms): 526 to 915 s each on 16 vCPUs (AMD EPYC, Intel Xeon)."]}